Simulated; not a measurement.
{"material": "amorphous SiO₂/largely crystalline HfO₂ with an oxide layer of 50% In and 50% Sn", "family": "dipole layers between amorphous silica and largely crystalline hafnia", "design": {"dopant": "Sn", "codopant": "In", "share": 50}, "added_cations_1e14_per_cm2": {"In": 3.63, "Sn": 3.63}, "method": "Learned potentials made this structure. NEP89 quenched the two films, and PET-MAD relaxed them, and then, with every mass set to 25 u, melted the middle of the stack at 5000 K, held it at 3200 K for 4.5 ps, cooled it to 1400 K in 9 ps and then to 100 K, and relaxed it. r²SCAN at 500 eV (PAW, Γ point, dipole correction) then relaxed it for up to 12 steps, towards 0.12 eV/Å. Atoms tagged 0 stayed where the potentials put them, and those tagged 2 moved as one body. The undoped stacks' and crystalline oxides' values were calculated beforehand in the DFT code, with the same PAW files. A threshold shift is the vacuum step of a blank, which is the same stack with a layer of HfO₂, less this stack's.", "check_against_measurements": "This method missed its check: for six elements, differences between mean shifts were 0.32 V off, where 0.25 was allowed and predicting no change gives 0.44. That supports a large change's direction, and not its size. The other quantities are unchecked. No measured shift was compared for In. No measured shift was compared for Sn.", "limits": "There is no silicon channel, gate metal or fixed charge, and the layer was put at the interface by hand. The potentials have no explicit long-range electrostatics. PET-MAD's energies favour large dipoles more than r²SCAN's do, so it probably exaggerates differences between layers. The slab's free faces can set its gap. The melt's height is fixed by an assumed volume for each oxide, which the added thickness mostly repeats.", "note": "This is one small glass. Its step scatters from glass to glass by 0.6 to 1.2 V, depending on the layer, so only the mean of many is a prediction. A state's shares are as the DFT code divides it among the atoms, and another division would give other shares.", "zero_of_the_shifts": "The blank only adds HfO₂ to HfO₂, which should shift nothing, yet its vacuum step lies 0.26 ± 0.05 V from that of the stack with no layer, for an unknown cause. So the zero of these shifts is unsure by about that much, and those from the blank were mostly more negative than the measured ones. This layer's mean shift is negative from the blank and positive from the stack with no layer, so the calculation doesn't show which way it moves a threshold.", "threshold_shift_of_all_cells_V": {"mean": -0.106, "standard_error": 0.069, "cells": 125, "mean_from_the_stack_with_no_layer": 0.149}, "r2SCAN": {"vacuum_step_hafnia_less_silica_eV": -0.436, "slab_gap_eV": 1.796, "highest_filled_state_shares": {"O": 0.94, "Si": 0.0, "Hf": 0.05, "Sn": 0.0, "In": 0.0}, "lowest_empty_state_shares": {"O": 0.52, "Si": 0.05, "Hf": 0.0, "Sn": 0.4, "In": 0.02}, "threshold_shift_V": -0.58, "largest_force_left_eV_per_angstrom": 1.713, "dopants": {"In": {"effective_coordination_number": 4.4, "oxygen_bond_angstrom": 2.118, "share_of_its_oxygens_on_Si": 0.27, "share_of_its_oxygens_on_Hf": 0.67}, "Sn": {"effective_coordination_number": 4.92, "oxygen_bond_angstrom": 2.011, "share_of_its_oxygens_on_Si": 0.42, "share_of_its_oxygens_on_Hf": 0.53}}, "Si_O_Si_bridges": 41, "oxygens_on_one_Si": 14, "O_O_bonds": 0}, "structure_from_the_learned_potentials": {"cell_angstrom": [10.5, 10.5, 29.0], "elements": "O Si O O O Si Si Si Si O O Si O O O O Si O O O O O O Si O Si O O O O O Si O O O O Si O O Si O O Si O Si Si O O O Si Si Si Si O Si Si O Si O O O Si Si O O O O O O O O O O Hf O O O Hf Hf Hf O O O Hf O O O O Hf Hf Hf Hf O Hf Hf O O O O O Hf Hf O O O Hf Hf Hf O O O O O O O Hf O O O O O O O Hf O O Hf Hf Hf O O Hf O O O O Hf O O O O O O Hf Sn In O O O O In O O O O O O In In O Sn O O O Sn Sn", "tags": "1001110111111100000110001101011101111010101110000101000111010000011100012222111221212111111121221122212122212222111211122112121221112211221122121111111111111111111111", "positions_angstrom": [[7.257, 9.186, 11.309], [4.524, 10.298, 5.8], [1.972, 4.996, 6.346], [3.166, 10.434, 9.72], [1.662, 5.058, 10.543], [2.186, 2.114, 11.744], [3.104, 3.962, 6.917], [2.173, 6.148, 13.946], [5.666, 8.985, 11.238], [9.404, 9.658, 12.651], [9.977, 5.986, 16.121], [8.746, 6.109, 11.231], [1.055, 8.916, 9.844], [7.296, 3.14, 10.44], [4.598, 0.019, 7.438], [3.506, 0.895, 5.137], [0.924, 6.164, 6.812], [7.426, 4.479, 6.194], [9.435, 8.549, 8.51], [0.836, 5.834, 13.01], [7.406, 9.832, 14.512], [1.912, 10.171, 6.742], [0.801, 6.593, 8.381], [9.848, 1.529, 6.145], [3.402, 5.933, 12.93], [6.172, 4.537, 14.116], [3.828, 8.836, 5.576], [9.419, 8.3, 15.118], [4.62, 3.964, 6.25], [3.062, 1.492, 12.952], [4.302, 5.333, 10.565], [0.086, 7.746, 9.304], [3.237, 8.404, 8.095], [1.295, 0.926, 11.047], [4.816, 4.307, 14.941], [5.832, 5.138, 12.642], [1.937, 9.964, 10.693], [7.57, 10.186, 7.394], [7.974, 1.18, 12.205], [2.565, 8.672, 6.621], [2.343, 9.211, 12.06], [9.697, 3.078, 6.551], [8.434, 10.278, 11.46], [5.18, 7.538, 11.751], [4.684, 6.031, 11.973], [2.15, 1.126, 6.02], [9.974, 0.565, 7.458], [9.91, 5.659, 6.428], [6.497, 2.114, 6.781], [3.079, 4.445, 9.998], [7.138, 0.727, 6.21], [8.999, 9.622, 14.266], [8.919, 4.444, 6.899], [8.658, 4.427, 8.518], [4.135, 9.626, 8.723], [7.328, 4.384, 9.454], [5.352, 9.1, 9.626], [0.693, 4.706, 11.815], [6.092, 4.233, 8.396], [5.369, 4.026, 20.289], [2.488, 2.455, 6.916], [8.942, 10.105, 8.276], [6.124, 3.7, 6.852], [1.508, 7.546, 6.138], [8.492, 1.073, 5.365], [7.454, 5.782, 10.286], [8.855, 0.098, 9.883], [9.839, 7.062, 10.523], [3.309, 4.565, 8.382], [6.03, 0.002, 5.264], [0.724, 1.404, 5.288], [3.107, 2.918, 10.612], [3.66, 2.839, 22.045], [5.41, 3.956, 22.326], [0.163, 5.366, 21.844], [5.404, 5.327, 23.795], [5.687, 6.605, 19.41], [7.091, 10.265, 19.49], [6.805, 2.952, 19.282], [7.163, 1.373, 23.436], [7.161, 0.116, 21.854], [9.804, 3.857, 14.466], [1.909, 0.077, 23.808], [4.349, 3.569, 16.66], [7.158, 8.09, 22.037], [3.551, 4.595, 18.125], [0.083, 1.76, 19.78], [1.943, 9.698, 20.178], [6.116, 0.143, 15.833], [3.799, 0.062, 19.675], [0.778, 5.85, 19.742], [2.658, 0.875, 16.735], [3.648, 5.367, 21.844], [2.665, 8.32, 16.349], [8.914, 3.955, 22.329], [8.907, 5.329, 23.796], [1.087, 7.945, 17.425], [4.088, 7.103, 16.824], [8.916, 0.077, 23.806], [5.411, 0.078, 23.809], [5.408, 9.208, 22.336], [4.024, 5.541, 19.721], [3.657, 0.115, 21.852], [1.827, 4.066, 20.264], [0.163, 2.84, 22.047], [3.654, 6.618, 23.43], [1.911, 3.957, 22.333], [0.126, 10.353, 19.582], [0.162, 0.117, 21.848], [0.156, 8.091, 22.04], [5.414, 2.52, 23.855], [1.903, 7.77, 23.859], [3.465, 9.788, 17.765], [2.11, 5.097, 15.173], [9.275, 9.688, 17.793], [3.662, 1.37, 23.436], [4.585, 1.55, 16.252], [2.183, 2.863, 16.583], [9.748, 0.494, 14.912], [1.913, 2.519, 23.863], [5.408, 7.767, 23.858], [9.663, 6.932, 19.29], [2.433, 6.782, 19.813], [7.155, 6.62, 23.425], [0.848, 0.628, 17.671], [7.153, 5.366, 21.84], [1.29, 2.832, 18.673], [8.908, 9.208, 22.332], [0.162, 1.368, 23.436], [7.736, 7.036, 17.691], [5.661, 1.252, 19.666], [9.624, 7.709, 17.181], [7.164, 2.841, 22.042], [8.904, 7.77, 23.856], [4.675, 9.56, 14.949], [8.394, 4.132, 19.971], [1.906, 9.208, 22.333], [3.656, 8.091, 22.046], [6.095, 3.606, 17.63], [0.817, 4.784, 18.076], [1.907, 5.328, 23.806], [8.912, 2.52, 23.862], [8.851, 9.512, 20.275], [0.156, 6.622, 23.429], [0.531, 4.262, 16.061], [8.632, 2.208, 14.104], [1.138, 3.226, 12.312], [4.992, 10.132, 12.146], [3.011, 1.699, 18.81], [2.236, 7.644, 14.51], [9.011, 6.029, 14.332], [10.088, 2.846, 17.189], [8.324, 6.751, 12.613], [5.38, 9.295, 20.176], [8.056, 1.371, 18.706], [6.406, 9.68, 17.567], [7.612, 1.576, 15.958], [7.726, 6.087, 19.647], [5.831, 7.607, 17.534], [7.18, 5.39, 14.983], [6.135, 2.186, 11.772], [2.23, 10.175, 15.225], [6.784, 3.062, 13.627], [9.616, 4.715, 11.459], [3.416, 10.065, 13.478], [9.304, 1.039, 16.967]]}, "structure_after_r2SCAN": {"cell_angstrom": [10.5, 10.5, 29.0], "elements": "O Si O O O Si Si Si Si O O Si O O O O Si O O O O O O Si O Si O O O O O Si O O O O Si O O Si O O Si O Si Si O O O Si Si Si Si O Si Si O Si O O O Si Si O O O O O O O O O O Hf O O O Hf Hf Hf O O O Hf O O O O Hf Hf Hf Hf O Hf Hf O O O O O Hf Hf O O O Hf Hf Hf O O O O O O O Hf O O O O O O O Hf O O Hf Hf Hf O O Hf O O O O Hf O O O O O O Hf Sn In O O O O In O O O O O O In In O Sn O O O Sn Sn", "tags": "1001110111111100000110001101011101111010101110000101000111010000011100012222111221212111111121221122212122212222111211122112121221112211221122121111111111111111111111", "positions_angstrom": [[7.439, 9.153, 11.248], [4.524, 10.298, 5.8], [1.972, 4.996, 6.346], [3.198, 10.476, 9.69], [1.678, 5.071, 10.524], [2.269, 2.176, 11.715], [3.104, 3.962, 6.917], [2.235, 6.382, 13.917], [5.841, 9.113, 11.062], [9.586, 9.699, 12.625], [9.764, 6.016, 16.125], [8.779, 6.088, 11.238], [1.037, 8.954, 9.844], [7.098, 2.998, 10.323], [4.598, 0.019, 7.438], [3.506, 0.895, 5.137], [0.924, 6.164, 6.812], [7.426, 4.479, 6.194], [9.435, 8.549, 8.51], [0.935, 5.978, 12.953], [7.492, 9.935, 14.395], [1.912, 10.171, 6.742], [0.801, 6.593, 8.381], [9.848, 1.529, 6.145], [3.491, 6.156, 12.942], [6.08, 4.298, 13.775], [3.828, 8.836, 5.576], [9.5, 8.432, 15.077], [4.62, 3.964, 6.25], [3.123, 1.463, 12.89], [4.264, 5.566, 10.518], [0.093, 7.754, 9.294], [3.237, 8.404, 8.095], [1.344, 1.007, 11.002], [4.866, 4.394, 14.783], [5.847, 5.268, 12.504], [1.943, 10.029, 10.626], [7.57, 10.186, 7.394], [8.114, 1.179, 12.132], [2.565, 8.672, 6.621], [2.471, 9.235, 11.941], [9.697, 3.078, 6.551], [8.621, 10.259, 11.439], [5.204, 7.793, 11.738], [4.712, 6.254, 11.916], [2.15, 1.126, 6.02], [9.974, 0.565, 7.458], [9.91, 5.659, 6.428], [6.497, 2.114, 6.781], [3.125, 4.539, 9.998], [7.138, 0.727, 6.21], [9.092, 9.768, 14.239], [8.919, 4.444, 6.899], [8.658, 4.427, 8.518], [4.135, 9.626, 8.723], [7.32, 4.33, 9.439], [5.436, 9.074, 9.492], [0.765, 4.758, 11.846], [6.092, 4.233, 8.396], [5.372, 4.1, 20.15], [2.488, 2.455, 6.916], [8.942, 10.105, 8.276], [6.124, 3.7, 6.852], [1.508, 7.546, 6.138], [8.492, 1.073, 5.365], [7.478, 5.663, 10.347], [8.934, 0.139, 9.857], [9.835, 7.054, 10.505], [3.309, 4.565, 8.382], [6.03, 0.002, 5.264], [0.724, 1.404, 5.288], [3.281, 3.018, 10.674], [3.7, 2.944, 21.916], [5.45, 4.061, 22.197], [0.203, 5.471, 21.715], [5.443, 5.432, 23.666], [5.572, 6.671, 19.474], [7.174, 10.425, 19.353], [6.826, 3.083, 19.164], [7.203, 1.478, 23.307], [7.2, 0.221, 21.725], [10.128, 3.975, 14.314], [1.949, 0.182, 23.679], [4.411, 3.686, 16.556], [7.197, 8.195, 21.908], [3.514, 4.678, 17.952], [0.138, 1.908, 19.67], [1.981, 9.838, 20.058], [6.145, 0.303, 15.616], [3.85, 0.213, 19.613], [0.744, 6.053, 19.616], [2.698, 1.02, 16.731], [3.688, 5.472, 21.715], [2.494, 8.352, 16.476], [8.953, 4.06, 22.2], [8.946, 5.434, 23.667], [0.914, 7.899, 17.508], [4.078, 7.331, 16.766], [8.955, 0.182, 23.677], [5.45, 0.183, 23.68], [5.447, 9.313, 22.207], [3.931, 5.548, 19.626], [3.697, 0.22, 21.723], [1.903, 4.244, 20.12], [0.202, 2.945, 21.918], [3.693, 6.723, 23.301], [1.95, 4.062, 22.204], [0.174, 10.492, 19.501], [0.202, 0.222, 21.719], [0.196, 8.196, 21.911], [5.454, 2.625, 23.726], [1.942, 7.875, 23.73], [3.44, 9.85, 17.714], [2.137, 5.443, 15.233], [9.19, 9.812, 17.671], [3.701, 1.475, 23.307], [4.575, 1.65, 16.139], [2.182, 2.976, 16.457], [9.754, 0.695, 14.827], [1.953, 2.624, 23.734], [5.448, 7.872, 23.729], [9.533, 7.016, 19.209], [2.44, 6.915, 19.678], [7.195, 6.725, 23.296], [0.839, 0.709, 17.578], [7.193, 5.471, 21.711], [1.318, 2.999, 18.583], [8.948, 9.313, 22.203], [0.202, 1.474, 23.307], [7.498, 7.307, 17.669], [5.706, 1.365, 19.59], [9.412, 7.809, 17.157], [7.204, 2.946, 21.913], [8.943, 7.875, 23.728], [4.821, 9.884, 14.43], [8.392, 4.23, 19.828], [1.946, 9.313, 22.204], [3.696, 8.196, 21.916], [6.147, 3.729, 17.476], [0.795, 4.924, 17.994], [1.947, 5.433, 23.677], [8.951, 2.625, 23.734], [8.905, 9.647, 20.15], [0.196, 6.727, 23.3], [0.598, 4.419, 16.022], [8.548, 2.641, 14.218], [1.274, 3.297, 12.322], [5.315, 10.583, 11.592], [3.036, 1.82, 18.705], [2.303, 7.909, 14.433], [9.096, 6.001, 14.239], [10.099, 2.968, 17.059], [8.319, 6.769, 12.598], [5.427, 9.359, 19.911], [8.102, 1.519, 18.569], [6.361, 9.963, 17.398], [7.582, 1.748, 15.837], [7.621, 6.17, 19.59], [5.562, 8.061, 17.92], [7.568, 4.465, 14.395], [6.313, 1.813, 11.608], [2.14, 10.231, 15.312], [6.286, 2.714, 13.271], [9.671, 4.718, 11.514], [3.096, 10.048, 13.583], [9.333, 1.157, 16.861]]}, "run_times": ["melt and quench of 2 cells with the learned potential PET-MAD, 64 runs (166 atoms): 2,500 to 6,075 s each on 4 vCPUs (AMD EPYC, Intel Xeon).", "r²SCAN relaxation, 127 runs (166 atoms): 131 to 1,155 s each on 16 vCPUs (AMD EPYC, Intel Xeon).", "HSE06 single point, 4 runs (166 atoms): 437 to 1,219 s each on 16 vCPUs (AMD EPYC, Intel Xeon)."]}